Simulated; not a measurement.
{"formula": "RuRh5Pt6", "space_group": "Immm", "property": "plasma frequency and Fermi velocity", "method": {"name": "r²SCAN", "program": "The DFT code and BoltzTraP2 26.3.1", "known_error": "In our tests on 28 metals, its plasma frequencies missed the measured ones by 13% in the median and were mostly too high, most of all in the magnets Fe and FeSn, at 1.7 and 2.6 times the measured."}, "notes": ["The sums over the Fermi surface are at 300 K, without spin–orbit coupling. The plasma frequency is Drude's, unscreened. All electrons are taken to have one mean free path λ, which isn't calculated. Correlations that make electrons heavier are left out.", "These are the figures of the magnetic order that is given, and can change much with that order.", "The remaining notes are on the crystal's structure and ground state.", "The magnetic orders were compared without spin–orbit coupling, which is strong on Ru, and can change which is lowest.", "r²SCAN can give a metal moments that are too large, or that the real one lacks, and can choose the wrong order."], "caution": "Some of these results are doubtful; see the notes after them.", "structure": {"cell": {"a": 3.87, "b": 7.752, "c": 11.615}, "sites": [["Ru", "2a", 0, 0, 0], ["Rh", "2d", 0.5, 0, 0.5], ["Rh", "4i", 0, 0, 0.335], ["Rh", "4j", 0.5, 0, 0.1641], ["Pt", "4h", 0, 0.2515, 0.5], ["Pt", "8l", 0, 0.2491, 0.1667]], "relaxed_in": "r²SCAN", "starting_structure": "a calculated one from the Alexandria database"}, "values": {"plasma_frequency_eV": 4.59, "rms_fermi_velocity_1e5_m_per_s": 2.88, "resistivity_times_mean_free_path_1e-16_ohm_m2": 7.44, "lowest_plasma_frequency_eV": 4.5, "highest_plasma_frequency_eV": 4.66, "resistivity_times_mean_free_path_along_best_axis_1e-16_ohm_m2": 7.11, "resistivity_times_mean_free_path_along_worst_axis_1e-16_ohm_m2": 7.88}, "ground_state": {"method": "r²SCAN", "program": "dft", "energy_above_hull_meV_per_atom": 21, "magnetic_order": "antiferromagnetic"}, "notes_on_the_results": {"notes": ["The plasma frequency is 4.66 eV along a, 4.62 along b and 4.50 along c, with a root mean square of 4.59. On their own k-mesh, these sums have 1.42 states per eV and atom at the Fermi level.", "The resistivity times λ is 7.11 × 10⁻¹⁶ Ω m² along a, 7.37 along b and 7.88 along c, with a harmonic mean of 7.44.", "These figures aren't quite converged: between the two densest k-meshes that were used, the lowest, the middle and the highest plasma frequency differ by 0.17, 0.16 and 0.19 eV, and their root mean square by 4%.", "A check of the slopes at some points suggests that the interpolation makes the plasma frequency about 5% too low."]}, "run_times": {"this_property": ["r²SCAN single point with band energies, 99 runs (24 atoms, 270 k-points, spin-polarised): from 50 s (bands at 50 k-points) to 6.7 min (bands at 218 k-points) on 16 vCPUs, summing to 4.8 h.", "BoltzTraP2, band interpolation and Boltzmann transport, 5 runs (24 atoms): from 9 s (44 bands, 50 irreducible k-points) to 40 s (50 bands, 1,836 irreducible k-points) on 4 vCPUs (AMD EPYC), summing to 82 s.", "BoltzTraP2, band interpolation and Boltzmann transport, 2 runs (24 atoms, 50 bands): 4.8 min (5,004 irreducible k-points) and 7.0 min (10,416 irreducible k-points) on 32 vCPUs.", "Together these used 83 vCPU-hours."]}}